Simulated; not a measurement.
{"film": "amorphous InGaZnO₄ of low density (4.75 g/cm³)", "defect": "one or two trapped holes", "series": "Trapped holes in amorphous InGaZnO₄ of low density (4.75 g/cm³), from site to site", "method": "Plane-wave PAW DFT in our DFT code, at the one k-point (¼, ¼, ¼) and at the film's own fixed lattice. r²SCAN found the structures, with the middle of a smooth cutoff at 330 eV in the searches and then at 540 eV. HSE06, DD-PBE0 and HISS are single points at those structures, at 510 eV. DD-PBE0 has 1/ε∞ = 0.337 of exact exchange, by the film's calculated ε∞, and HISS is a double range-separated hybrid. An even number of electrons was relaxed without spin, and then tested for a lower magnetic state in r²SCAN, but not in the hybrids. \"HSE06, relaxed\" is no single point, but has each structure converged again in HSE06. At each charge DFT relaxed starting structures about the site. Where a first round of those gave a form of the wanted sort, with an even number of electrons, a learned potential proposed more. The lowest form of that sort was taken, which needn't be the lowest in the cell. Where hops were searched, it then settled, step by step, into any lower minimum that it reaches with its charge kept, either over less than 0.2 eV or, if that minimum is no hop away, by a way no higher than its lowest hop. The film wasn't annealed about it. No atom comes or goes, and charge 0 is the perfect film. At +2 two O are bonded, as a peroxide. The first starts lay within about 3.5 Å of the chosen O, and were followed wherever they relaxed to. At +1 one hole is trapped, within 4.2 Å of the chosen O, and may lie on other atoms. A single hole counts as trapped if two atoms have at least 0.45 of its spin in r²SCAN, by Hirshfeld's moments. r²SCAN tends to spread a hole, and to distort the film too little about it. It may find none where a hybrid would, and the hybrids' single points may bind one too weakly. That, or a missed form, would make the correlation energy U too low. So a hole was also relaxed in HSE06 directly, with the metals pushed back from one O near the defect, and the spin set there. It began from r²SCAN's lowest minimum, or from the form with no hole, and r²SCAN's starts may include its result. In \"HSE06, relaxed\", levels and comparisons between sites take the lower of the two forms, unless that hole went over 4.2 Å away. Where it's over 0.1 eV the lower, those comparisons leave out the other methods' values that involve this charge, as a film's means always do. They leave out those values in every method where HSE06's hole didn't stay at the defect, and r²SCAN's lies over 0.2 eV above one that spread or went elsewhere. A formation energy has the Fermi level at the same method's conduction edge and has Kumagai and Oba's correction for a charge's images. A level (q/q′) is the Fermi level at which those charges' lowest forms tie. Unless they say otherwise, levels are counted from the same method's conduction edge in the perfect cell, with its atoms at rest, so a positive one is in the band. The valence edge is that cell's highest filled level, and a level under it means that the holes would rather be in the band. Two charges' forms may lie at different places, and what is calculated from both then includes the energy of that move. The edges are from a 2×2×2 mesh through Γ. Electrons that spread over more than a quarter of the atoms are the band's, and give no value. Atoms' charges and spins, lengths and harmonic wavenumbers are r²SCAN's, the last with all but the defect's own atoms held. A free energy adds the ideal gases, those atoms' modes and an O₂'s spin states, less the chosen O's three modes for each O of the film that those atoms include or replace, and no other change in the film's vibrations or edges. To see whether the glass itself had relaxed, each of r²SCAN's forms was undone and relaxed, which can miss a gain. A form one hop away wasn't, and may include one. It's the end of a hop that was recorded, and others may end lower. In, Ga and Zn count as bonded to O, F or N within 2.65, 2.35 and 2.5 Å, and to Cl within 0.35 more. Two anions are bonded within 2.1 Å, or 2.3 with Cl. A metal's count of O leaves out an added O₂. Its bond to O is broken or made if it passes that length by 0.15 Å on both sides. Coordinates are in Å from the middle of the defect's anions, or from the O that has most of a lone hole, as are a form's distances to the chosen site and to other forms. The film's change leaves out any atom that is added or taken out, with its bonds.", "film's_making": "The film is modelled by 8 cubic, periodic and stoichiometric cells of 168 atoms, with no surface and no hydrogen of their own. A learned potential cooled each from a melt, at 10 K/ps from 1,900 to 700 K, in a swollen box that it then released, which left it less dense, with wider voids. r²SCAN relaxed the cells to zero pressure, though a cube keeps a shear stress of about 1 GPa, and aged them: it put a vacancy (neutral, and +2) or a proton at each O, or a hydride beside each metal atom, relaxed, undid that and relaxed again, and kept any form that was over 0.04 eV lower with no O–O or metal–metal bond. A wider search can still find lower ones. A sputtered or ALD film isn't made so, and its structure may differ.", "known_errors": "At 30 sites of ten such defects in three compositions, r²SCAN's search was repeated with up to twice the starts and other random shakes. Of their 55 forms, 51 kept their energy within 0.05 eV. The other four differed by 0.3 to 0.5 eV (20 to 35% of r²SCAN's mean gap), two each way, so a search can miss a lower form. In cells four times as large, relaxed again in r²SCAN at the lower cutoff and with no new search, 55 formation energies moved by 0.13 eV, and 39 levels by 0.12 (root mean squares; both about 9% of that gap). Those of charged added O, of two holes and of two trapped electrons moved by up to 0.5. One lone hole spread further there. At the same structures, 16 r²SCAN levels differed in VASP by 0.04 eV, and 47 formation energies by 0.08 (root mean squares; 3 and 6% of that gap). From each method's conduction edge, 27 two-electron levels of added O, and of N, F or Cl in an O's place, lay on average 0.60 eV higher in r²SCAN than in the RPA with G₀W₀'s edge, and 0.42 higher in HSE06 (20 and 14% of G₀W₀'s gap). DD-PBE0's and HISS's differed from the RPA's by 2 and 4% of it (root mean squares).", "lab_check": "No energy or level of this defect in an amorphous film was compared with a measurement, so those and their trends with composition are unchecked. We found no sound measured energy of a peroxide of In, Ga or Zn. In crystals, the enthalpies of making Li₂O₂, SrO₂ and BaO₂ from their metals' oxides and O₂ were compared with measured ones, at 298 K and with r²SCAN's harmonic modes. HSE06's were too high by 0.29 eV for each added O (a root mean square; 49% of their size), which misses our bar of 0.2 eV, DD-PBE0's by 49%, HISS's by 41% and r²SCAN's by 27%. HSE06's changes between metals were off by 17% of the measured changes, within our bar of 50%. In crystalline β-Ga₂O₃ a spin resonance is put down to a hole that traps itself on one O, though that is disputed. r²SCAN's search found none there, which is a miss. HSE06's direct relaxation was added after that, and so doesn't count, but traps one, with its level 0.14 eV (3% of the gap) over the valence edge. HSE06's gap of amorphous InGaZnO₄ is 21% under measured ones, and DD-PBE0's and HISS's are 8 to 9% over.", "cell": {"atoms": "In24 Ga24 Zn24 O96", "side_Å": 13.65, "film's_density_g/cm³": 4.75}, "site": "cell 3, site 144, an O that was chosen for having the largest share of its cell's highest filled level in r²SCAN", "that_O_in_the_perfect_film": {"its_metals_(and_how_many_O_each_has)": "Zn at 2.00 Å (4 O), Zn at 2.07 Å (4 O), Zn at 2.18 Å (5 O), In at 2.20 Å (5 O)", "Bader_charge_e": -1.29, "electron's_potential_energy_over_the_mean_at_O_eV": 0.88, "atoms_within_3.5_Å_of_it_xyz": "O 0.00 0.00 0.00; Zn 0.63 1.62 -0.99; Zn -1.76 0.37 1.01; Zn 0.59 -0.78 -1.94; In -0.17 -2.13 0.49; O -0.57 0.82 -2.48; O -1.53 -1.41 1.88; O 2.49 -0.79 -1.32; O -0.03 -2.59 -1.56; O -3.08 0.40 -0.48; Ga -2.32 0.36 -2.14; O 1.82 -2.31 1.24; Ga 3.00 -1.19 0.34; O 0.00 3.34 -0.31; O -1.83 1.88 2.22; O 3.19 0.32 1.35"}, "cell's_gap_eV": {"r²SCAN": 1.5, "HSE06": 2.6, "DD-PBE0": 4.14, "HISS": 3.46, "HSE06, relaxed": 2.64}, "calculated_static_permittivity_in_the_correction": 8.0, "charges": [{"charge": "+2", "starting_structures": "48, of which 9 shared their charge with a band, or had no bond to hold it", "it_is": "a peroxide ion", "bonds": ["O–O at 1.511 Å"], "its_anions": [{"atom": "O", "its_metals_(and_how_many_O_each_has)": "In at 2.11 Å (5 O), Zn at 2.23 Å (4 O)", "Bader_charge_e": -0.7}, {"atom": "O", "its_metals_(and_how_many_O_each_has)": "Zn at 1.92 Å (4 O), Zn at 2.08 Å (4 O)", "Bader_charge_e": -0.68}], "from_the_chosen_site_Å": 2.15, "film's_change": {"furthest_move": "O by 1.50 Å", "move_over_0.5_Å": "2 O, 1 Zn and 1 In", "bonds_broken": "1 In–O and 2 Zn–O", "bonds_made": "1 In–O and 1 Zn–O"}, "atoms_within_3.5_Å_xyz": "O 0.61 0.16 -0.42; O -0.61 -0.16 0.42; Zn -0.98 1.73 -0.39; Zn -0.08 -0.57 2.21; In 1.29 -1.65 -1.27; O -1.99 1.50 -1.95; O 0.29 -3.20 -0.29; O -0.47 3.12 0.69; O 1.62 -1.83 2.30; O 3.11 -1.39 -0.26", "its_own_atoms'_wavenumbers_cm⁻¹": [842, 447, 429, 257, 181, 147], "formation_energy_eV": {"r²SCAN": 3.78, "HSE06": 4.12, "DD-PBE0": 5.4, "HISS": 4.95}, "of_which_the_images'_correction_in_r²SCAN_eV": 0.61}, {"charge": "+1", "starting_structures": "11", "atoms_with_at_least_0.1_of_the_hole's_spin": [{"atom": "O", "its_metals_(and_how_many_O_each_has)": "Zn at 1.91 Å (4 O), Zn at 1.91 Å (4 O), In at 2.32 Å (5 O)", "Bader_charge_e": -0.92, "spin": 0.58}, {"atom": "O", "its_metals_(and_how_many_O_each_has)": "Ga at 1.80 Å (4 O), Zn at 1.97 Å (4 O), In at 2.05 Å (5 O)", "Bader_charge_e": -1.26, "spin": 0.1, "from_the_first_Å": 2.54}, {"atom": "O", "its_metals_(and_how_many_O_each_has)": "Zn at 2.01 Å (4 O), Zn at 2.04 Å (4 O), Zn at 2.13 Å (5 O), In at 2.26 Å (5 O)", "Bader_charge_e": -1.24, "spin": 0.1, "from_the_first_Å": 3.2}], "from_the_chosen_site_Å": 3.16, "film's_change": {"furthest_move": "In by 0.70 Å", "move_over_0.5_Å": "1 In", "bonds_made": "1 In–O"}, "atoms_within_3.5_Å_xyz": "O 0.00 0.00 0.00; Zn 0.62 -0.30 1.78; Zn -0.24 -1.47 -1.20; In 1.90 1.24 -0.48; O 2.37 -0.23 0.87; O 1.44 1.49 -2.42; O 1.49 -1.84 -2.15; O 1.40 2.76 0.84; O -0.04 -3.21 -0.25; O -1.60 -1.47 -2.57; O 0.78 -1.95 2.73", "formation_energy_eV": {"r²SCAN": 1.61, "HSE06": 2.2, "DD-PBE0": 2.78, "HISS": 2.49, "HSE06, relaxed": 2.12}, "of_which_the_images'_correction_in_r²SCAN_eV": 0.17, "the_hole_as_it_relaxed_in_HSE06_directly,_with_that_method's_lengths_and_spins": {"atoms_with_at_least_0.1_of_the_hole's_spin": [{"atom": "O", "its_metals_(and_how_many_O_each_has)": "Zn at 1.94 Å (4 O), Zn at 1.99 Å (4 O), In at 2.47 Å (5 O)", "spin": 0.83}], "from_the_chosen_site_Å": 3.19, "from_the_other_charges'_forms_Å": {"+2": 3.0}, "film's_change": {"furthest_move": "In by 0.76 Å", "move_over_0.5_Å": "1 In", "bonds_made": "1 In–O"}, "formation_energy_eV": {"HSE06, relaxed": 2.12}}}], "between_the_charges'_forms_in_r²SCAN_Å": {"+2 and +1": 3.0}, "levels_from_the_conduction_edge_eV": {"(+2/0)": {"r²SCAN": -1.89, "HSE06": -2.06, "DD-PBE0": -2.7, "HISS": -2.47}, "(+2/+1)": {"r²SCAN": -2.17, "HSE06": -1.92, "DD-PBE0": -2.61, "HISS": -2.45}, "(+1/0)": {"r²SCAN": -1.61, "HSE06": -2.2, "DD-PBE0": -2.78, "HISS": -2.49, "HSE06, relaxed": -2.12}}, "those_levels_over_the_valence_edge_eV": {"(+2/0)": {"r²SCAN": -0.39, "HSE06": 0.55, "DD-PBE0": 1.44, "HISS": 0.99}, "(+2/+1)": {"r²SCAN": -0.67, "HSE06": 0.69, "DD-PBE0": 1.53, "HISS": 1.01}, "(+1/0)": {"r²SCAN": -0.11, "HSE06": 0.41, "DD-PBE0": 1.36, "HISS": 0.97, "HSE06, relaxed": 0.52}}, "correlation_energy_U,_the_second_electron's_level_less_the_first's_eV": {"r²SCAN": 0.56, "HSE06": -0.28, "DD-PBE0": -0.17, "HISS": -0.04}, "notes": ["At charge +2, relaxing in HSE06 led to another structure, with a move of 0.5 Å, so that has no value.", "In r²SCAN the level (+2/0) is under the valence edge, so that charge's holes would rather be in the band.", "In r²SCAN the level (+2/+1) is under the valence edge, so that charge's holes would rather be in the band.", "In r²SCAN the level (+1/0) is under the valence edge, so that charge's holes would rather be in the band."], "note_on_the_runs": "A run of rough relaxations has up to four, with the time of all and the steps of the longest.", "run_times": ["rough r²SCAN relaxations of a search, in our DFT code, 32 runs (168 atoms): 127 to 2,559 s each on 4 vCPUs (AMD EPYC, Intel Xeon).", "relaxations with a learned potential, and not DFT (168 atoms): 7 s on one shared H100.", "r²SCAN relaxation and single point, in our DFT code, 3 runs (168 atoms): 251 to 1,168 s each on 8 vCPUs (AMD EPYC, Intel Xeon).", "single points in HSE06, DD-PBE0, HISS, with the search for lower states, in our DFT code, 2 runs (168 atoms): 59 to 116 s each on one H100.", "HSE06 relaxation and single point, in our DFT code, 3 runs (168 atoms): 26 to 60 s each on one H100.", "r²SCAN force constants by finite differences, in our DFT code, 2 runs (168 atoms): 395 to 1,245 s each on 8 vCPUs (Intel Xeon).", "rough r²SCAN relaxations of a search, in our DFT code (168 atoms): 65 s on 8 vCPUs (AMD EPYC).", "single points in HSE06, DD-PBE0, HISS, with the search for lower states, in our DFT code (168 atoms): 40 s on one H200.", "HSE06 relaxation and single point, in our DFT code (168 atoms): 25 s on one H200.", "single points in r²SCAN, HSE06, DD-PBE0, HISS, with the search for lower states, in our DFT code (168 atoms): 146 s on one H200.", "single points in HSE06, with the search for lower states, in our DFT code (168 atoms): 39 s on one H200."]}